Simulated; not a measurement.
{"formula": "La5Mg", "space_group": "P4/mmm", "property": "magnetic ground state among collinear orders", "method": {"name": "r²SCAN", "program": "dft", "known_error": "On metals with no moment on V to Ni or in an f shell in our tests, it told rightly whether a magnet has a net moment or is an antiferromagnet in 4 of 7, gave moments to 7 of 18 that have no magnetic order, and made weak magnets' moments several times too large. Its competing phases and elements may have used any of our builds. Put on one zero, their energies agreed within 0.13 meV per atom in nine of ten, but about one magnetic run in fifty ended in another state."}, "notes": ["The moments are spins alone, and a site's is that within a sphere whose radius is about 0.4 of its atom's shortest bond.", "A label such as La2 counts that element's sites, in the structure's order.", "r²SCAN can give a metal moments that are too large, or that the real one lacks, and can choose the wrong order."], "caution": "Some of these results are doubtful; see the notes after them.", "structure": {"cell": {"a": 3.835, "c": 14.832}, "sites": [["La", "1a", 0, 0, 0], ["La", "2g", 0, 0, 0.3538], ["La", "2h", 0.5, 0.5, 0.177], ["Mg", "1d", 0.5, 0.5, 0.5]], "relaxed_in": "r²SCAN", "starting_structure": "a calculated one from the Alexandria database"}, "values": {"magnetic_order": "antiferromagnetic", "kind_of_order_is_decided_in_this_method": true, "net_moment_μB_per_formula_unit": 0.0, "site_moments_μB": {"La2": [0.3, -0.3], "La3": [0.06, -0.06]}}, "ground_state": {"method": "r²SCAN", "program": "dft", "energy_above_hull_meV_per_atom": 1}, "notes_on_the_results": {"notes": ["By their coarse meshes of k-points, the list's energies can be several meV off.", "Spins are parallel out to 3.84 Å, and opposed in all of the La2–La2 pairs at 4.34 Å and in none at 5.42 Å. The spins form alternating (001) layers, 4.3 to 10.5 Å apart.", "This is the lowest state found from 13 collinear starts. The list's distances and energies, per magnetic atom, are from rougher runs with fewer k-points, on the structure relaxed from parallel spins. With the two compared states relaxed and with the full k-points, this state lies 57 meV per magnetic atom below the state that parallel spins led to. Some spins of a parallel start turned over by themselves, so there is no relaxed parallel state to compare with. The list leaves out further states, from +16.6 up. The atoms that count as magnetic here are 2/5 of the La."]}}